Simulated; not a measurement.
{"formula": "Hf2TiInC", "space_group": "P4/mmm", "property": "magnetic ground state among collinear orders", "method": {"name": "r²SCAN", "program": "dft", "known_error": "On metals with no moment on V to Ni or in an f shell in our tests, it told rightly whether a magnet has a net moment or is an antiferromagnet in 4 of 7, gave moments to 7 of 18 that have no magnetic order, and made weak magnets' moments several times too large. Its competing phases and elements may have used any of our builds. Put on one zero, their energies agreed within 0.13 meV per atom in nine of ten, but about one magnetic run in fifty ended in another state."}, "notes": ["The moments are spins alone, and a site's is that within a sphere whose radius is about 0.4 of its atom's shortest bond.", "The values with spin–orbit coupling rest on a further run, with no atom moved and the spins started along c. All the others leave it out.", "r²SCAN can give a metal moments that are too large, or that the real one lacks, and can choose the wrong order."], "caution": "Some of these results are doubtful; see the notes after them.", "structure": {"cell": {"a": 4.513, "c": 4.236}, "sites": [["Hf", "2e", 0, 0.5, 0.5], ["Ti", "1a", 0, 0, 0], ["In", "1c", 0.5, 0.5, 0], ["C", "1b", 0, 0, 0.5]], "relaxed_in": "r²SCAN", "starting_structure": "a calculated one from the Alexandria database"}, "values": {"magnetic_order": "antiferromagnetic", "kind_of_order_is_decided_in_this_method": false, "net_moment_μB_per_formula_unit": 0.0, "site_moments_μB": {"Ti": [0.38, -0.38]}, "with_spin_orbit": {"sizes_of_spin_moments_μB": {"Ti": 0.39}}, "without_it_on_the_same_k_points": {"sizes_of_spin_moments_μB": {"Ti": 0.38}}, "list_of_orders": [{"order": "the ground state's order (spins opposed in none of the Ti–Ti pairs at 4.22 Å and all at 4.53 Å)", "energy_meV_per_magnetic_atom": -0.8}, {"order": "parallel spins", "energy_meV_per_magnetic_atom": 0}, {"order": "spins opposed in none of the Ti–Ti pairs at 4.22 Å and half at 4.53 Å", "energy_meV_per_magnetic_atom": 5.6}, {"order": "spins opposed in half of the Ti–Ti pairs at 4.22 Å and all at 4.53 Å", "energy_meV_per_magnetic_atom": 10.1}, {"order": "spins opposed in all of the Ti–Ti pairs at 4.22 Å and all at 4.53 Å", "energy_meV_per_magnetic_atom": 20}]}, "ground_state": {"method": "r²SCAN", "program": "dft", "energy_above_hull_meV_per_atom": 71}, "notes_on_the_results": {"notes": ["By their coarse meshes of k-points, the list's energies can be several meV off.", "The magnetic order is undecided, since the lowest states are too close to rank with confidence. One of them has a net moment of 0.9 μB per formula unit, and the values are for another. Spins are parallel out to 4.24 Å, and opposed in all of the Ti–Ti pairs at 4.51 Å and in all at 6.19 Å. The spins form alternating (110) layers, 3.2 Å apart.", "This is the lowest state found from eight collinear starts. The list's distances and energies, per Ti, are from rougher runs with fewer k-points, on the structure relaxed from parallel spins. With the two compared states relaxed and with the full k-points, this state lies 1.1 meV per Ti below parallel spins. The list leaves out further states, from +25 up."]}}